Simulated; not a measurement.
{"series": "Wet etching of Zr(OH)₃–OZr(OH)₃, with 2 further water molecules", "what_changes": "the etchant", "about": "These values are gathered from the members' own records, and the series may have further members that aren't given here. A pair of members is compared in the methods that have both. The methods disagree on it if two put it in opposite orders, each by more than any stated margin, and it's otherwise too close to tell if one is within that margin. Signs are counted likewise. A percentage is null where the mean size is within the margin. Agreement between methods doesn't show that they're right.", "quantities": [{"quantity": "the free-energy barrier at 25 °C, in kJ/mol, as the largest rise from the separate reactants, their complex or an intermediate", "methods_and_checks": ["Each cluster is a free molecule, whose name gives the bond that breaks after a dash, or as atoms 1 and 2 of its SMILES, and one step's rate isn't a film's etch rate. The functionals' values are def2-TZVPD single points by PySCF 2.15.1, in SMD water unless another continuum is named, on B3LYP-D4's structures, which a learned potential proposed, and with B3LYP-D4's vibrations. Any CCSD(T) is Psi4 1.11's DLPNO, with MP2's correction to the basis limit and ωB97M-V's solvation. The separate reactants are the cluster alone, and the etchant with its waters, each at 1 mol/L but for water, which is pure. Every method's barrier is along the path whose top is the lowest found by ωB97M-V, though it may start from a minimum beside that path, and every method's highest free energy is on that same path, which needn't be the lowest by the other methods. These calculations missed their check against measurements. ωB97M-V's barriers are 13 kJ/mol (17%) off on average for molecules in water, and order 49 of 53 clearly different pairs rightly, but its differences are about as far off as the measured ones are large. Against films' etch rates it's 27 kJ/mol (30%) off for Si, Ge and their compounds, and 44 (54%) too low for metals' oxides. It orders only 24 of 35 clear pairs of films rightly, and wrongly makes nitride faster than silica in dilute HF, and Ge slower than Si in H₂O₂.", "A metal starts with at most four neighbours here, fewer than it has in many solids, and so may react far more easily than its film. Its levels include its uptake of water, which is taken to be fast, so they aren't like for like with a nonmetal's. It can take up only the case's own few waters, which it shares with any second metal, so it may still have too few.", {"for": ["OH⁻", "H₃O⁺ (hydrolysis)"], "about": "Water's own path also runs in such a bath, so a barrier above water's doesn't mean that this etchant slows the step."}], "members": [{"member": "water", "note": "Hydrolysis. Its record lists a doubt.", "ωB97M-V": 50.7, "PBE0-D3(BJ)": 42.4, "r²SCAN-D4": 44.8, "LC-ωPBE-D3(BJ)": 48.5, "ωB97M-V in C-PCM": 75.1}, {"member": "OH⁻", "note": "Hydrolysis.", "ωB97M-V": 47.6, "PBE0-D3(BJ)": 40.8, "r²SCAN-D4": 41.9, "LC-ωPBE-D3(BJ)": 47.4, "ωB97M-V in C-PCM": 68.9}, {"member": "H₃O⁺ (hydrolysis)", "note": "Hydrolysis.", "ωB97M-V": 46.6, "PBE0-D3(BJ)": 39.4, "r²SCAN-D4": 42.7, "LC-ωPBE-D3(BJ)": 46.4, "ωB97M-V in C-PCM": 59.9}, {"member": "HF", "note": "Binding first.", "ωB97M-V": 56.1, "PBE0-D3(BJ)": 49.0, "r²SCAN-D4": 49.4, "LC-ωPBE-D3(BJ)": 50.0, "ωB97M-V in C-PCM": 73.6}, {"member": "F⁻", "note": "Binding first.", "ωB97M-V": 53.6, "PBE0-D3(BJ)": 46.0, "r²SCAN-D4": 49.1, "LC-ωPBE-D3(BJ)": 52.9, "ωB97M-V in C-PCM": 77.6}, {"member": "HF₂⁻", "note": "Binding first.", "ωB97M-V": 61.2, "PBE0-D3(BJ)": 52.2, "r²SCAN-D4": 55.3, "LC-ωPBE-D3(BJ)": 60.4, "ωB97M-V in C-PCM": 66.4}, {"member": "H₃PO₄", "note": "Binding first. Its record lists a doubt.", "ωB97M-V": 50.6, "PBE0-D3(BJ)": 42.4, "r²SCAN-D4": 43.7, "LC-ωPBE-D3(BJ)": 48.4, "ωB97M-V in C-PCM": 70.9}], "agreement": {"margin": 4.0, "all methods": {"on_each_member's_sign": {"agree": 7, "disagree": 0}, "on_each_pair's_order": {"agree": 3, "disagree": 4, "too_close_to_tell": 14}}, "PBE0-D3(BJ) against ωB97M-V": {"on_each_member's_sign": {"agree": 7, "disagree": 0}, "on_each_pair's_order": {"agree": 11, "disagree": 0, "too_close_to_tell": 10}, "mean_difference": -7.74, "mean_absolute_difference_as_percent_of_the_mean_size": 14.8, "mean_absolute_difference_in_changes_between_members_as_percent_of_their_mean_size": 15.7}, "r²SCAN-D4 against ωB97M-V": {"on_each_member's_sign": {"agree": 7, "disagree": 0}, "on_each_pair's_order": {"agree": 12, "disagree": 0, "too_close_to_tell": 9}, "mean_difference": -5.64, "mean_absolute_difference_as_percent_of_the_mean_size": 10.8, "mean_absolute_difference_in_changes_between_members_as_percent_of_their_mean_size": 21.3}, "LC-ωPBE-D3(BJ) against ωB97M-V": {"on_each_member's_sign": {"agree": 7, "disagree": 0}, "on_each_pair's_order": {"agree": 8, "disagree": 0, "too_close_to_tell": 13}, "mean_difference": -1.77, "mean_absolute_difference_as_percent_of_the_mean_size": 3.4, "mean_absolute_difference_in_changes_between_members_as_percent_of_their_mean_size": 36.4}, "ωB97M-V in C-PCM against ωB97M-V": {"on_each_member's_sign": {"agree": 7, "disagree": 0}, "on_each_pair's_order": {"agree": 6, "disagree": 4, "too_close_to_tell": 11}, "mean_difference": 18.0, "mean_absolute_difference_as_percent_of_the_mean_size": 34.4, "mean_absolute_difference_in_changes_between_members_as_percent_of_their_mean_size": 129.8}}}, {"quantity": "the path's highest free energy above the separate reactants at 25 °C, in kJ/mol", "methods_and_checks": ["Each cluster is a free molecule, whose name gives the bond that breaks after a dash, or as atoms 1 and 2 of its SMILES, and one step's rate isn't a film's etch rate. The functionals' values are def2-TZVPD single points by PySCF 2.15.1, in SMD water unless another continuum is named, on B3LYP-D4's structures, which a learned potential proposed, and with B3LYP-D4's vibrations. Any CCSD(T) is Psi4 1.11's DLPNO, with MP2's correction to the basis limit and ωB97M-V's solvation. The separate reactants are the cluster alone, and the etchant with its waters, each at 1 mol/L but for water, which is pure. Every method's barrier is along the path whose top is the lowest found by ωB97M-V, though it may start from a minimum beside that path, and every method's highest free energy is on that same path, which needn't be the lowest by the other methods. These calculations missed their check against measurements. ωB97M-V's barriers are 13 kJ/mol (17%) off on average for molecules in water, and order 49 of 53 clearly different pairs rightly, but its differences are about as far off as the measured ones are large. Against films' etch rates it's 27 kJ/mol (30%) off for Si, Ge and their compounds, and 44 (54%) too low for metals' oxides. It orders only 24 of 35 clear pairs of films rightly, and wrongly makes nitride faster than silica in dilute HF, and Ge slower than Si in H₂O₂.", "A metal starts with at most four neighbours here, fewer than it has in many solids, and so may react far more easily than its film. Its levels include its uptake of water, which is taken to be fast, so they aren't like for like with a nonmetal's. It can take up only the case's own few waters, which it shares with any second metal, so it may still have too few.", {"for": ["OH⁻", "H₃O⁺ (hydrolysis)"], "about": "Water's own path also runs in such a bath, so a barrier above water's doesn't mean that this etchant slows the step."}], "members": [{"member": "water", "ωB97M-V": -13.4, "PBE0-D3(BJ)": -1.0, "r²SCAN-D4": -16.2, "LC-ωPBE-D3(BJ)": -11.9, "ωB97M-V in C-PCM": -28.9}, {"member": "OH⁻", "ωB97M-V": -52.3, "PBE0-D3(BJ)": -31.6, "r²SCAN-D4": -48.8, "LC-ωPBE-D3(BJ)": -43.4, "ωB97M-V in C-PCM": -83.6}, {"member": "H₃O⁺ (hydrolysis)", "ωB97M-V": -50.6, "PBE0-D3(BJ)": -33.5, "r²SCAN-D4": -42.8, "LC-ωPBE-D3(BJ)": -46.2, "ωB97M-V in C-PCM": -72.8}, {"member": "HF", "ωB97M-V": -29.1, "PBE0-D3(BJ)": -16.2, "r²SCAN-D4": -32.3, "LC-ωPBE-D3(BJ)": -25.5, "ωB97M-V in C-PCM": -47.7}, {"member": "F⁻", "ωB97M-V": -23.7, "PBE0-D3(BJ)": -9.8, "r²SCAN-D4": -26.8, "LC-ωPBE-D3(BJ)": -16.0, "ωB97M-V in C-PCM": -60.9}, {"member": "HF₂⁻", "ωB97M-V": -10.5, "PBE0-D3(BJ)": 1.8, "r²SCAN-D4": -18.4, "LC-ωPBE-D3(BJ)": -4.2, "ωB97M-V in C-PCM": -43.8}, {"member": "H₃PO₄", "ωB97M-V": -64.3, "PBE0-D3(BJ)": -56.3, "r²SCAN-D4": -65.8, "LC-ωPBE-D3(BJ)": -64.3, "ωB97M-V in C-PCM": -70.5}], "agreement": {"margin": 4.0, "all methods": {"on_each_member's_sign": {"agree": 5, "disagree": 0, "too_close_to_tell": 2}, "on_each_pair's_order": {"agree": 15, "disagree": 3, "too_close_to_tell": 3}}, "PBE0-D3(BJ) against ωB97M-V": {"on_each_member's_sign": {"agree": 5, "disagree": 0, "too_close_to_tell": 2}, "on_each_pair's_order": {"agree": 19, "disagree": 0, "too_close_to_tell": 2}, "mean_difference": 13.9, "mean_absolute_difference_as_percent_of_the_mean_size": 39.9, "mean_absolute_difference_in_changes_between_members_as_percent_of_their_mean_size": 18.5}, "r²SCAN-D4 against ωB97M-V": {"on_each_member's_sign": {"agree": 7, "disagree": 0}, "on_each_pair's_order": {"agree": 19, "disagree": 0, "too_close_to_tell": 2}, "mean_difference": -1.03, "mean_absolute_difference_as_percent_of_the_mean_size": 12.2, "mean_absolute_difference_in_changes_between_members_as_percent_of_their_mean_size": 23.3}, "LC-ωPBE-D3(BJ) against ωB97M-V": {"on_each_member's_sign": {"agree": 7, "disagree": 0}, "on_each_pair's_order": {"agree": 19, "disagree": 0, "too_close_to_tell": 2}, "mean_difference": 4.63, "mean_absolute_difference_as_percent_of_the_mean_size": 13.3, "mean_absolute_difference_in_changes_between_members_as_percent_of_their_mean_size": 15.7}, "ωB97M-V in C-PCM against ωB97M-V": {"on_each_member's_sign": {"agree": 7, "disagree": 0}, "on_each_pair's_order": {"agree": 15, "disagree": 2, "too_close_to_tell": 4}, "mean_difference": -23.5, "mean_absolute_difference_as_percent_of_the_mean_size": 67.4, "mean_absolute_difference_in_changes_between_members_as_percent_of_their_mean_size": 53.1}}}, {"quantity": "the free energy of the whole reaction with the neutral reagent, between separate molecules with no explicit water at 25 °C, in kJ/mol", "methods_and_checks": ["Each cluster is a free molecule, whose name gives the bond that breaks after a dash, or as atoms 1 and 2 of its SMILES, and one step's rate isn't a film's etch rate. The functionals' values are def2-TZVPD single points by PySCF 2.15.1, in SMD water unless another continuum is named, on B3LYP-D4's structures, which a learned potential proposed, and with B3LYP-D4's vibrations. Any CCSD(T) is Psi4 1.11's DLPNO, with MP2's correction to the basis limit and ωB97M-V's solvation. The separate reactants are the cluster alone, and the etchant with its waters, each at 1 mol/L but for water, which is pure.", "Against eight measured equilibria, ωB97M-V's net reactions are 28 kJ/mol (109%) too favourable for the four in which HF replaces a borate's OH, and 6 (47%) off on average for the rest.", {"for": ["HF"], "about": "Against the NBS tables (Wagman et al., J. Phys. Chem. Ref. Data 11, Suppl. 2, 1982), ωB97M-V in SMD hydrates a lone HF 14 kJ/mol (43%) too weakly, and a water 4 kJ/mol (16%) too strongly, which by itself makes the side with HF too high."}], "members": [{"member": "water", "ωB97M-V": 3.5, "PBE0-D3(BJ)": 7.0, "r²SCAN-D4": 6.9, "LC-ωPBE-D3(BJ)": 4.0, "CCSD(T)": 14.0, "ωB97M-V in C-PCM": -0.5}, {"member": "HF", "ωB97M-V": -51.7, "PBE0-D3(BJ)": -47.3, "r²SCAN-D4": -50.2, "LC-ωPBE-D3(BJ)": -54.2, "CCSD(T)": -39.8, "ωB97M-V in C-PCM": -50.4}, {"member": "H₃PO₄", "ωB97M-V": -19.7, "PBE0-D3(BJ)": -18.8, "r²SCAN-D4": -15.9, "LC-ωPBE-D3(BJ)": -23.1, "CCSD(T)": -13.1, "ωB97M-V in C-PCM": -10.2}], "agreement": {"margin": 4.0, "all methods": {"on_each_member's_sign": {"agree": 2, "disagree": 0, "too_close_to_tell": 1}, "on_each_pair's_order": {"agree": 3, "disagree": 0}}, "PBE0-D3(BJ) against ωB97M-V": {"on_each_member's_sign": {"agree": 2, "disagree": 0, "too_close_to_tell": 1}, "on_each_pair's_order": {"agree": 3, "disagree": 0}, "mean_difference": 2.93, "mean_absolute_difference_as_percent_of_the_mean_size": 11.7, "mean_absolute_difference_in_changes_between_members_as_percent_of_their_mean_size": 6.3}, "r²SCAN-D4 against ωB97M-V": {"on_each_member's_sign": {"agree": 2, "disagree": 0, "too_close_to_tell": 1}, "on_each_pair's_order": {"agree": 3, "disagree": 0}, "mean_difference": 2.9, "mean_absolute_difference_as_percent_of_the_mean_size": 11.6, "mean_absolute_difference_in_changes_between_members_as_percent_of_their_mean_size": 4.2}, "LC-ωPBE-D3(BJ) against ωB97M-V": {"on_each_member's_sign": {"agree": 2, "disagree": 0, "too_close_to_tell": 1}, "on_each_pair's_order": {"agree": 3, "disagree": 0}, "mean_difference": -1.8, "mean_absolute_difference_as_percent_of_the_mean_size": 8.5, "mean_absolute_difference_in_changes_between_members_as_percent_of_their_mean_size": 7.1}, "CCSD(T) against ωB97M-V": {"on_each_member's_sign": {"agree": 2, "disagree": 0, "too_close_to_tell": 1}, "on_each_pair's_order": {"agree": 3, "disagree": 0}, "mean_difference": 9.67, "mean_absolute_difference_as_percent_of_the_mean_size": 38.7, "mean_absolute_difference_in_changes_between_members_as_percent_of_their_mean_size": 9.6}, "ωB97M-V in C-PCM against ωB97M-V": {"on_each_member's_sign": {"agree": 2, "disagree": 0, "too_close_to_tell": 1}, "on_each_pair's_order": {"agree": 3, "disagree": 0}, "mean_difference": 2.27, "mean_absolute_difference_as_percent_of_the_mean_size": 19.8, "mean_absolute_difference_in_changes_between_members_as_percent_of_their_mean_size": 24.5}}}]}